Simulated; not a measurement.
{"formula": "BaTiO3", "space_group": "P4mm", "property": "the elastic constants, and the bulk, shear and Young's moduli, in a hybrid", "method": {"name": "small strains in a hybrid, starting from the crystal as relaxed in r²SCANh", "program": "dft", "run_in": "r²SCANh", "as_run": ["There are no elastic constants in r²SCANh. A strained cell's energy doesn't fit a stress that is linear in the strain, as happens near an instability. That was in r²SCAN at the hybrid's lattice, where the cells are first relaxed, so none was run in the hybrid."], "in_general": "The crystal is strained slightly along each independent direction, in the hybrid that relaxed it and its own magnetic order. Each cell's atoms are relaxed on a coarse k-mesh, and r²SCAN's change of stress on a fine one corrects for that, except in a magnetic or correlated insulator, or where a strain nearly closes r²SCAN's gap. The moduli are Hill's means at 0 K. The DFT code relaxes the crystal and each strained cell's atoms, and gives the stresses. Our own scripts combine them and fit the constants."}, "structure": {"cell": {"a": 3.959, "c": 4.115}, "sites": [["Ba", "1a", 0, 0, 0], ["Ti", "1b", 0.5, 0.5, 0.4812], ["O", "1b", 0.5, 0.5, 0.0416], ["O", "2c", 0.5, 0, 0.5229]], "relaxed_in": "r²SCANh", "starting_structure": "a measured one from the Crystallography Open Database"}, "values": {"bulk_modulus_in_GPa": null, "shear_modulus_in_GPa": null, "Young's_modulus_in_GPa": null}, "notes_on_the_results": {"notes": ["There are no elastic constants in r²SCANh. A strained cell's energy doesn't fit a stress that is linear in the strain, as happens near an instability. That was in r²SCAN at the hybrid's lattice, where the cells are first relaxed, so none was run in the hybrid."]}, "run_times": {"this_calculation": ["r²SCAN relaxation in a fixed cell for the elastic constants, 5 runs (5 atoms, 288 k-points): from 13 s (5 steps) to 18 s (7 steps) on 4 vCPUs, summing to 79 s."]}}